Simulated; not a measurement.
{"formula": "Rb2NbNiS4", "space_group": "Fddd", "property": "orbital make-up of the electronic states", "method": {"name": "r²SCAN+rVV10, with Löwdin's projections of the states", "program": "our DFT code", "known_error": "In our tests on 61 crystals, our DFT code and VASP agreed within 0.05 eV on a centre and 1 point on a share nine times in ten, but another choice of orbitals often changes a share by 10 to 60% of itself, and typically moves a centre by 0.1 eV, or by 0.3 for an early metal's d and 0.7 for a metal's p."}, "notes": ["Our DFT code projects the states on free atoms' orbitals, made orthogonal by Löwdin's method, and our own script averages over energy, so counts and shares are approximate.", "A shell's centre is the mean energy of the middle 80% of its filled states, over all its element's atoms, and its marks are the means around their 10% and 90% points. Its count includes its share of the bonds, so a formally empty shell has one too.", "Energies are from the valence-band top, and states are counted down to −12 eV, or −17 for Rb 4p, Nb 4d and S 3p. A shell may have gaps between its marks, so its centre is a mean and needn't be a level. Weight in a distant band can pull a mark far out, and the centre too.", "The shares of the highest filled and the lowest empty state are means over any states that are degenerate with them. Those within 0.3 eV can differ, since a flatter band nearby can outweigh that state.", "The rest of the states lies in shells that aren't named, such as most elements' outer s, or in no orbital, as between the atoms. Most metals' empty p shells aren't projected on, so their neighbours' counts and shares take in part of that weight.", "These states are calculated without spin–orbit coupling, which would split Rb 4p.", "The remaining notes are on the crystal's structure and ground state.", "r²SCAN's large moments can open a gap in a chalcogenide or pnictide of Fe, Co or Ni that is really a metal, as FeSe is, though a real gap may also be over twice as wide.", "r²SCAN+rVV10 can choose the wrong magnetic order, or give one to a crystal that really has none."], "caution": "The crystal's structure or ground state is in some doubt; see the notes after the results.", "structure": {"origin_choice": 2, "cell": {"a": 5.549, "b": 13.234, "c": 23.719}, "sites": [["Rb", "16g", 0.125, 0.125, 0.4475], ["Ni", "8a", 0.125, 0.125, 0.125], ["Nb", "8b", 0.125, 0.125, 0.625], ["S", "32h", 0.1227, 0.2783, 0.3207]], "relaxed_in": "r²SCAN+rVV10", "starting_structure": "a calculated one, made by putting other elements into a structure from the Materials Project or the Crystallography Open Database and relaxing it with the learned potential PET-OMat"}, "values": {"filled_shells": {"Rb 4p": {"electrons_per_atom": 6.0, "centre_eV": -11.12, "lower_mark_eV": -11.2, "upper_mark_eV": -11.0}, "Ni 3d": {"electrons_per_atom": 8.6, "centre_eV": -1.84, "lower_mark_eV": -4.0, "upper_mark_eV": -0.3}, "Nb 4d": {"electrons_per_atom": 4.1, "centre_eV": null, "lower_mark_eV": null, "upper_mark_eV": -1.1}, "S 3p": {"electrons_per_atom": 4.7, "centre_eV": -3.02, "lower_mark_eV": -4.4, "upper_mark_eV": -1.1}}, "shares_within_0.3_eV_of_the_valence_band_top_percent": {"Ni 3d": 55, "S 3p": 38, "Nb 4d": 4, "the rest": 4}, "shares_within_0.3_eV_of_the_conduction_band_bottom_percent": {"Ni 3d": 65, "S 3p": 25, "Nb 4d": 6, "the rest": 5}, "shares_of_the_highest_filled_state_percent": {"Ni 3d": 52, "S 3p": 42, "Nb 4d": 3, "the rest": 3}, "shares_of_the_lowest_empty_state_percent": {"Ni 3d": 65, "S 3p": 25, "Nb 4d": 5, "the rest": 5}}, "ground_state": {"method": "r²SCAN+rVV10", "program": "our DFT code", "energy_above_hull_meV_per_atom": 27, "magnetic_order": "antiferromagnetic"}, "notes_on_the_results": {"notes": ["Part of Nb 4d lies far down, among the s bands, which pull its lower mark down to −9.1 eV, and can pull its centre too, which comes out at −3.48 eV, so neither is given as a value.", "The highest energy at which Rb 4p holds most of the states is −10.94 eV, and the next band begins 5.60 eV above that.", "The remaining notes are on the crystal's structure and ground state.", "In its magnetic order, a distortion strains the crystal by up to 0.3% and shifts atoms by up to 0.05 Å, which is averaged out in the structure that is given."]}, "run_times": {"this_property": ["Our DFT code, r²SCAN+rVV10 single point with density of states (32 atoms, 45 k-points, 240-point k-mesh for the density of states, spin-polarised): 7.4 min on 32 vCPUs (Intel Xeon)."]}}